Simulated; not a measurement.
{"formula": "Sc2Cu4Be3", "space_group": "Fmmm", "property": "electric field gradients and quadrupole couplings", "method": {"name": "r²SCAN", "program": "dft", "known_error": "In our tests on 74 crystals, 83 quadrupole couplings of various elements lay typically 10% from the measured ones, and within 25% four times in five, though small ones can be far off."}, "notes": ["The gradients are for atoms at rest. Vzz is the tensor's principal value of largest size. A coupling is the size of eQVzz/h, for the isotope's tabulated quadrupole moment Q (Stone, IAEA, INDC(NDS)-0833, 2021). A site's number counts its element's sites in the structure's order."], "caution": "Some of these results are doubtful; see the notes after them.", "values": {"sites": {"Sc": {"Vzz_1e21_V_per_m2": 0.77, "asymmetry": 0.9, "isotope": "45Sc", "quadrupole_coupling_size_MHz": 4.09, "highest_NQR_line_MHz": 0.801}, "Cu": {"Vzz_1e21_V_per_m2": -1.56, "asymmetry": 0.77, "Vzz_axis": "at 70° to its shortest bond (to Be)", "isotope": "63Cu", "quadrupole_coupling_size_MHz": 8.28, "highest_NQR_line_MHz": 4.53}, "Be1": {"Vzz_1e21_V_per_m2": 0.08, "asymmetry": 0.18, "isotope": "9Be", "quadrupole_coupling_size_MHz": 0.098, "highest_NQR_line_MHz": 0.049}, "Be2": {"Vzz_1e21_V_per_m2": 0.09, "asymmetry": 0.06, "isotope": "9Be", "quadrupole_coupling_size_MHz": 0.116, "highest_NQR_line_MHz": 0.058}}}, "structure": {"cell": {"a": 4.607, "b": 8.196, "c": 11.934}, "sites": [["Sc", "8i", 0, 0, 0.3651], ["Cu", "16m", 0, 0.1677, 0.1638], ["Be", "4a", 0, 0, 0], ["Be", "8e", 0.25, 0.25, 0]], "relaxed_in": "r²SCAN", "starting_structure": "a guess, made by putting other elements into another crystal's structure, and relaxing or resizing it with learned potentials"}, "ground_state": {"method": "r²SCAN", "program": "dft", "energy_above_hull_meV_per_atom": 0, "magnetic_order": "none"}, "notes_on_the_results": {"notes": ["By Löwdin's projections, Cu's d orbitals hold 9.67 electrons, and dxy + dx²−y² − (dxz + dyz)/2 − dz² is 0.00, with z along the axis of Vzz. These counts move charge from anions to cations, so they compare only between sites with like neighbours, and to about 0.03 electron. A positive imbalance makes Vzz more positive, but uneven p orbitals, which aren't counted, often outweigh it.", "At Sc, Be1 and Be2, a coarser mesh of k-points may change the gradient by up to a quarter, or by 0.04 × 10²¹ V/m² where it is small.", "Where the asymmetry is near 1, Vzz's sign and axis say little."]}, "run_times": {"this_property": ["r²SCAN single point with electric field gradients, 2 runs (9 atoms): 18 s (2,025 k-points) and 31 s (3,600 k-points) on 16 vCPUs (Intel Xeon).", "r²SCAN single point (9 atoms, 864 k-points): 40 s on 4 vCPUs (Intel Xeon).", "Together these used 16 vCPU-minutes."]}}